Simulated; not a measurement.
{"formula": "KAg2PS4", "space_group": "I-42m", "property": "electric field gradients and quadrupole couplings", "method": {"name": "r²SCAN", "program": "dft", "known_error": "In our tests on 74 crystals, 83 quadrupole couplings of various elements lay typically 10% from the measured ones, and within 25% four times in five, though small ones can be far off."}, "notes": ["The gradients are for atoms at rest. Vzz is the tensor's principal value of largest size. A coupling is the size of eQVzz/h, for the isotope's tabulated quadrupole moment Q (Stone, IAEA, INDC(NDS)-0833, 2021).", "The remaining notes are on the crystal's structure and ground state.", "r²SCAN puts Cu's and Ag's filled d levels too high, so such a compound's gap is typically 0.6 to 1.1 eV too narrow, and can close."], "structure": {"cell": {"a": 6.632, "c": 8.247}, "sites": [["K", "2a", 0, 0, 0], ["Ag", "4d", 0, 0.5, 0.25], ["P", "2b", 0, 0, 0.5], ["S", "8i", 0.1813, 0.1813, 0.3601]], "relaxed_in": "r²SCAN", "starting_structure": "a measured one from the Crystallography Open Database"}, "values": {"sites": {"K": {"Vzz_1e21_V_per_m2": 0.31, "asymmetry": 0.0, "Vzz_axis": "along c", "isotope": "39K", "quadrupole_coupling_size_MHz": 0.446, "highest_NQR_line_MHz": 0.223}, "Ag": {"Vzz_1e21_V_per_m2": 8.31, "asymmetry": 0.0}, "P": {"Vzz_1e21_V_per_m2": 0.53, "asymmetry": 0.0}, "S": {"Vzz_1e21_V_per_m2": 18.4, "asymmetry": 0.51, "isotope": "33S", "quadrupole_coupling_size_MHz": 30.9, "highest_NQR_line_MHz": 16.1}}}, "ground_state": {"method": "r²SCAN", "program": "dft", "energy_above_hull_meV_per_atom": 0, "magnetic_order": "none"}, "run_times": {"this_property": ["r²SCAN single point with electric field gradients (8 atoms, 192 k-points): 7 s on 4 vCPUs (AMD EPYC)."]}}